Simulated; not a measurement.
{"formula": "Au4InSb2", "space_group": "P-1", "property": "Mössbauer parameters", "of": {"nucleus": "121Sb"}, "method": {"name": "r²SCAN", "program": "dft", "known_error": "In our tests its isomer shifts missed 16 measured ones by 0.5 mm/s on average, and its quadrupole couplings missed 83 measured ones of various elements, three of them Sb's, by 10% in the median."}, "notes": ["The parameters are for atoms at rest. Velocities are for the γ ray of 37.13 keV. The coupling is eQVzz, for the ground level's tabulated quadrupole moment Q of −543 mb (Stone, IAEA, INDC(NDS)-0833, 2021). A site's number counts its element's sites in the structure's order.", "The isomer shift is against InSb, from the density at the nucleus by a straight line that is fitted to the measured shifts of 16 sites. In our tests that line put InSb itself at +0.47 mm/s, and not at zero. How well it ranks similar crystals hasn't been tested.", "Spin–orbit coupling is left out, which can move the gradients at and beside Au, In and Sb. In our tests it moved some heavy elements' by next to nothing, and Bi's in Bi₂Se₃ by over half."], "structure": {"cell": {"a": 5.565, "b": 7.515, "c": 8.282, "alpha": 76.93, "beta": 72.38, "gamma": 81.63}, "sites": [["Au", "2i", 0.0048, 0.1929, 0.5064], ["Au", "2i", 0.2715, 0.9854, 0.1426], ["Au", "2i", 0.2873, 0.6402, 0.0184], ["Au", "2i", 0.456, 0.2275, 0.5975], ["In", "2i", 0.2714, 0.4993, 0.3588], ["Sb", "2i", 0.2389, 0.3061, 0.9198], ["Sb", "2i", 0.2414, 0.8864, 0.7125]], "relaxed_in": "r²SCAN", "starting_structure": "a calculated one from the Alexandria database"}, "values": {"sites": {"Sb1": {"isomer_shift_mm_per_s": -2.2, "quadrupole_coupling_mm_per_s": 4.96, "Vzz_1e21_V_per_m2": -11.3, "asymmetry": 0.68, "Vzz_axis": "at 41° to its shortest bond (to Au)"}, "Sb2": {"isomer_shift_mm_per_s": -2.17, "quadrupole_coupling_mm_per_s": 3.7, "Vzz_1e21_V_per_m2": -8.45, "asymmetry": 0.78, "Vzz_axis": "towards a neighbouring Au"}}, "mean_isomer_shift_mm_per_s": -2.19}, "ground_state": {"method": "r²SCAN", "program": "dft", "energy_above_hull_meV_per_atom": 82, "magnetic_order": "none"}, "notes_on_the_results": {"notes": ["By Löwdin's projections, Sb1's valence shell holds 1.82 s and 3.37 p electrons, of which the p orbital along the axis of Vzz holds 1.18 electrons, and the two across it 1.10 each on average; Sb2's valence shell holds 1.84 s and 3.47 p electrons, of which the p orbital along the axis of Vzz holds 1.24 electrons, and the two across it 1.12 each on average. These counts move charge from anions to cations, so they compare only between sites with like neighbours, and to about 0.03 electron. In our tests an imbalance of under 0.2 electron followed the gradient poorly. In a few test crystals an s electron was worth about −19 mm/s of shift, and a p electron +1."]}, "run_times": {"this_property": ["r²SCAN single point with electric field gradients, 2 runs (14 atoms): 50 s (300 k-points) and 84 s (672 k-points) on 16 vCPUs (Intel Xeon).", "r²SCAN single point (14 atoms, 300 k-points): 77 s on 16 vCPUs (Intel Xeon).", "Together these used 56 vCPU-minutes."]}}